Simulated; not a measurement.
{"material": "Hf0.5Zr0.5O2 with Ge on 6.25% of the cation sites, stress-free", "wanted": "its permittivity, stiffness and piezoelectric constants", "series": ["Hf0.5Zr0.5O2 with 2 X on cation sites, in a cell of 32 formula units, stress-free: the element X changes", "Hf0.5Zr0.5O2 with n Ge on cation sites, in a cell of 32 formula units, stress-free: the number n changes", "Fluorite oxides with 2 Ge on cation sites, in a cell of 32 formula units, stress-free: the host changes"], "method": "Plane-wave PAW DFT in our DFT code, at 0 K, in a neutral periodic cell of 32 formula units, Hf15Zr15Ge2O64, with a smooth cutoff centred at 570 eV (510 in HSE06). Structures were searched with the learned potential PET-MAD, and relaxed on the forces of r²SCAN+rVV10. The cations are in one fixed quasi-random arrangement. The search for the tetragonal phase leans against forms in which Hf and Zr lose their eighth bond, so such a form can lie lower. The cell's edges are relaxed and its angles held, but for the monoclinic one. Values in r²SCAN, PBEsol, LDA and HSE06 are each relaxed again in that functional, on its own lattice. Gaps are between the last filled and the first empty level on four k-points that include Γ, after a search for lower electronic states. Optical permittivities and Born charges are by perturbation theory, on k-points that our DFT code refines. The ions' harmonic response, the stiffness and the Berry phases are by finite differences on the k-point (¼, ¼, ¼), and in HSE06 on those four points.", "definitions": "Permittivities are relative and at fixed strain, stiffnesses are at fixed field, and piezoelectric constants are the proper ones. All are those of one domain, with no part from moving walls, hopping defects or a change of phase. Axes 1, 2 and 3 are x, y and z, which lie along or near each cell's a, b and c. In the polar phase a is the long axis, and c points along the polarisation as counted from the fluorite structure. The tetragonal phase has a cell like the fluorite's, and its fourfold axis is that of its largest shift, which is usually a. d33f is along c, with the plane across it clamped. A mean is a third of the trace. The effective polar frequency is that at which one vibration with all the Born charges' strength would give the ions' part of the permittivity. The shifts are means along axis 3, for a field or a strain along it, and linearity is tested only there. Coordinations are Hoppe's effective ones.", "known_errors": ["Mean errors of r²SCAN+rVV10 against measurements at room temperature, with marks that were set beforehand: monoclinic and polar fluorites' static permittivity, 17% on 4 values (mark 25%); bulk yttria-stabilised zirconia's static permittivity, 21% on 4 values (mark 20%) and 44% on 1 change with doping, which misses; doped tetragonal and cubic films' static permittivity, 41% on 6 values (mark 25%), which misses; yttria-stabilised zirconia's optical permittivity, 9% on 1 value (mark 10%).", "For HfO2 and its alloys alone, the sizes were off by these amounts: static permittivity −31 to +145% (8 values).", "For ZrO2 and its alloys alone, the sizes were off by these amounts: static permittivity −11 to +27% (6 values); optical permittivity +9% (1 value).", "Laboratories differ by up to about half on these permittivities. Stiffnesses, piezoelectric constants, strained films and uncompensated vacancies weren't checked against measurements.", "Against denser k-meshes, in one or two doped cells, the semilocal permittivities, stiffnesses and e33 moved by 0.2% at most, and the shears' e by under 2%, but the one k-point splits tetragonal HfO2's two equal principal values by up to 6%.", "In 16 polar cells VASP, along our DFT code's patterns of shifts, differed on average by 2.9% in the ions' part of ε33, 3.7% in e33 and 0.6% in C33.", "In 3 doped hafnias, the standard deviation between two or three quasi-random arrangements was 0 to 2% in the monoclinic phase's mean static permittivity, 1 to 5% in the polar one's, 18 to 39% in the tetragonal one's and 7 to 43% in e33.", "In 5 doped zirconias, the standard deviation between two or three quasi-random arrangements was 0 to 1% in the monoclinic phase's mean static permittivity, 1 to 10% in the polar one's, 2 to 7% in the tetragonal one's and 3 to 32% in e33."], "doubts": ["Some of these results are doubtful; see the notes after them."], "phases": {"polar orthorhombic (Pca2₁)": {"mean_static_permittivity": {"r²SCAN+rVV10": 24.4, "r²SCAN": 25.7, "PBEsol": 25.5, "LDA": 23.7, "HSE06": 25.0}, "static_permittivity_11_22_33": {"r²SCAN+rVV10": [19.5, 26.9, 26.7], "r²SCAN": [19.9, 28.9, 28.2], "PBEsol": [20.7, 28.4, 27.4], "LDA": [19.7, 26.0, 25.4], "HSE06": [19.4, 28.1, 27.5]}, "mean_optical_permittivity": {"r²SCAN+rVV10": 4.85, "r²SCAN": 4.82, "PBEsol": 5.29, "LDA": 5.29, "HSE06": 4.5}, "e33_C_per_m2": {"r²SCAN+rVV10": -1.77, "r²SCAN": -1.75, "PBEsol": -1.65, "LDA": -1.75, "HSE06": -1.82}, "e31_C_per_m2": {"r²SCAN+rVV10": -2.46, "r²SCAN": -2.86, "PBEsol": -2.32, "LDA": -1.84, "HSE06": -3.01}, "e32_C_per_m2": {"r²SCAN+rVV10": -1.85, "r²SCAN": -1.84, "PBEsol": -1.78, "LDA": -1.72, "HSE06": -1.79}, "e15_C_per_m2": {"r²SCAN+rVV10": -0.45, "r²SCAN": -0.56, "PBEsol": -0.43, "LDA": -0.3, "HSE06": -0.62}, "e24_C_per_m2": {"r²SCAN+rVV10": 0.85, "r²SCAN": 0.85, "PBEsol": 0.87, "LDA": 0.9, "HSE06": 0.74}, "d33_pm_per_V": {"r²SCAN+rVV10": -2.3, "r²SCAN": -2.2, "PBEsol": -2.1, "LDA": -2.7, "HSE06": -2.5}, "d31_pm_per_V": {"r²SCAN+rVV10": -6.4, "r²SCAN": -9.2, "PBEsol": -6.1, "LDA": -3.4, "HSE06": -10.7}, "d32_pm_per_V": {"r²SCAN+rVV10": -2.0, "r²SCAN": -1.5, "PBEsol": -2.1, "LDA": -2.2, "HSE06": -1.0}, "d15_pm_per_V": {"r²SCAN+rVV10": -6.5, "r²SCAN": -10.0, "PBEsol": -6.4, "LDA": -3.8, "HSE06": -12.7}, "d24_pm_per_V": {"r²SCAN+rVV10": 10.1, "r²SCAN": 10.4, "PBEsol": 11.0, "LDA": 10.8, "HSE06": 8.9}, "d33f_pm_per_V": {"r²SCAN+rVV10": -4.54, "r²SCAN": -4.55, "PBEsol": -4.41, "LDA": -4.48, "HSE06": -4.68}, "C11_C22_C33_GPa": {"r²SCAN+rVV10": [314, 386, 390], "r²SCAN": [277, 382, 386], "PBEsol": [308, 371, 375], "LDA": [358, 392, 391], "HSE06": [258, 388, 388]}, "C23_C13_C12_GPa": {"r²SCAN+rVV10": [133, 94, 121], "r²SCAN": [131, 79, 109], "PBEsol": [130, 97, 121], "LDA": [138, 117, 144], "HSE06": [131, 67, 103]}, "C44_C55_C66_GPa": {"r²SCAN+rVV10": [84, 69, 111], "r²SCAN": [82, 56, 101], "PBEsol": [79, 66, 107], "LDA": [84, 80, 120], "HSE06": [84, 49, 99]}, "Hill_bulk_and_shear_moduli_GPa": {"r²SCAN+rVV10": [197, 99], "r²SCAN": [183, 92], "PBEsol": [193, 95], "LDA": [215, 104], "HSE06": [176, 89]}, "gap_eV": {"r²SCAN+rVV10": 4.4, "r²SCAN": 4.43, "PBEsol": 3.73, "LDA": 3.73, "HSE06": 5.64}, "lattice_constants_A": {"r²SCAN+rVV10": [5.278, 5.018, 5.051], "r²SCAN": [5.302, 5.028, 5.065], "PBEsol": [5.267, 5.014, 5.045], "LDA": [5.214, 4.977, 5.004], "HSE06": [5.297, 5.022, 5.059]}, "what_explains_them_in_r²SCAN+rVV10": {"volume_per_cation_site_A3": 33.44, "density_g_per_cm3": 8.093, "by_element": {"Ge": {"coordination": 5.5, "bond_A": 1.919, "bader_charge_e": 2.52, "mean_born_charge_e": 4.43, "shift_against_O_pm_per_MV_per_cm": 0.53, "shift_against_O_pm_per_percent_of_strain": -0.43}, "Hf": {"coordination": 6.5, "bond_A": 2.119, "bader_charge_e": 2.73, "mean_born_charge_e": 5.24, "shift_against_O_pm_per_MV_per_cm": 0.92, "shift_against_O_pm_per_percent_of_strain": -1.22}, "Zr": {"coordination": 6.6, "bond_A": 2.138, "bader_charge_e": 2.69, "mean_born_charge_e": 5.31, "shift_against_O_pm_per_MV_per_cm": 0.95, "shift_against_O_pm_per_percent_of_strain": -1.32}, "O": {"coordination": 3.2, "bond_A": 2.11, "bader_charge_e": -1.35, "mean_born_charge_e": -2.61}}, "largest_shear_stress_that_the_held_shape_leaves_GPa": 0.9, "anions'_mean_polar_shift_A": 0.241, "effective_polar_frequency_per_cm": 295, "ions'_part_of_the_permittivity_33": {"linear": 21.9, "between fields of ±1 MV/cm": 21.9}, "with_the_ions_clamped": {"e33_C_per_m2": 0.58, "C33_GPa": 446}, "ions'_part_of_e33_C_per_m2": {"linear": -2.35, "between strains of ±0.5%": -2.36}}}, "tetragonal (P4₂/nmc)": {"mean_static_permittivity": {"r²SCAN+rVV10": 53.2, "r²SCAN": 80.1, "PBEsol": 53.5, "LDA": 37.7, "HSE06": 67.3}, "static_permittivity's_principal_values": {"r²SCAN+rVV10": [18.6, 57.1, 84.0], "r²SCAN": [18.5, 66.4, 155.4], "PBEsol": [20.1, 60.7, 79.9], "LDA": [21.0, 44.1, 47.9], "HSE06": [19.0, 53.0, 129.8]}, "mean_optical_permittivity": {"r²SCAN+rVV10": 4.87, "r²SCAN": 4.84, "PBEsol": 5.32, "LDA": 5.34, "HSE06": 4.53}, "gap_eV": {"r²SCAN+rVV10": 4.76, "r²SCAN": 4.76, "PBEsol": 4.2, "LDA": 4.16, "HSE06": 5.94}, "lattice_constants_A": {"r²SCAN+rVV10": [5.199, 5.055, 5.054], "r²SCAN": [5.228, 5.068, 5.064], "PBEsol": [5.183, 5.049, 5.049], "LDA": [5.103, 5.006, 5.018], "HSE06": [5.211, 5.066, 5.055]}, "share_of_Hf_and_Zr_with_eight_bonds_of_those_that_vacancies_allow": {"r²SCAN+rVV10": 0.9, "r²SCAN": 0.8, "PBEsol": 1.0, "LDA": 1.0, "HSE06": 0.77}, "no_value": {"r²SCAN+rVV10": "It's unstable against some strain, so nothing that rests on its stiffness is given."}, "what_explains_them_in_r²SCAN+rVV10": {"volume_per_cation_site_A3": 33.21, "density_g_per_cm3": 8.148, "by_element": {"Ge": {"coordination": 4.0, "bond_A": 1.796, "bader_charge_e": 2.49, "mean_born_charge_e": 3.93, "shift_against_O_pm_per_MV_per_cm": 0.86}, "Hf": {"coordination": 6.4, "bond_A": 2.128, "bader_charge_e": 2.74, "mean_born_charge_e": 5.29, "shift_against_O_pm_per_MV_per_cm": 2.64}, "Zr": {"coordination": 6.5, "bond_A": 2.142, "bader_charge_e": 2.7, "mean_born_charge_e": 5.38, "shift_against_O_pm_per_MV_per_cm": 2.16}, "O": {"coordination": 3.0, "bond_A": 2.098, "bader_charge_e": -1.35, "mean_born_charge_e": -2.62}}, "largest_shear_stress_that_the_held_shape_leaves_GPa": 0.7, "anions'_mean_tetragonal_shift_along_a_b_c_A": [0.29, 0.0, 0.07], "effective_polar_frequency_per_cm": 188, "ions'_part_of_the_permittivity_33": {"linear": 55.6, "between fields of ±1 MV/cm": 55.7}}}, "monoclinic (P2₁/c)": {"mean_static_permittivity": {"r²SCAN+rVV10": 18.6, "r²SCAN": 19.1, "PBEsol": 19.4, "LDA": 18.5, "HSE06": 18.5}, "static_permittivity's_principal_values": {"r²SCAN+rVV10": [15.6, 19.1, 21.1], "r²SCAN": [16.2, 19.6, 21.5], "PBEsol": [16.3, 19.9, 22.0], "LDA": [15.4, 19.0, 21.0], "HSE06": [16.1, 18.9, 20.6]}, "mean_optical_permittivity": {"r²SCAN+rVV10": 4.7, "r²SCAN": 4.67, "PBEsol": 5.11, "LDA": 5.11, "HSE06": 4.37}, "Hill_bulk_and_shear_moduli_GPa": {"r²SCAN+rVV10": [212, 91]}, "gap_eV": {"r²SCAN+rVV10": 4.12, "r²SCAN": 4.17, "PBEsol": 3.47, "LDA": 3.46, "HSE06": 5.34}, "lattice_constants_A": {"r²SCAN+rVV10": [5.323, 5.103, 5.141], "r²SCAN": [5.346, 5.119, 5.144], "PBEsol": [5.309, 5.098, 5.146], "LDA": [5.253, 5.054, 5.114], "HSE06": [5.339, 5.119, 5.135]}, "what_explains_them_in_r²SCAN+rVV10": {"angles_deg": [90.0, 90.0, 98.8], "volume_per_cation_site_A3": 34.5, "density_g_per_cm3": 7.844, "by_element": {"Ge": {"coordination": 5.6, "bond_A": 1.925, "bader_charge_e": 2.52, "mean_born_charge_e": 4.44, "shift_against_O_pm_per_MV_per_cm": 0.67}, "Hf": {"coordination": 6.6, "bond_A": 2.121, "bader_charge_e": 2.72, "mean_born_charge_e": 5.15, "shift_against_O_pm_per_MV_per_cm": 0.52}, "Zr": {"coordination": 6.5, "bond_A": 2.129, "bader_charge_e": 2.68, "mean_born_charge_e": 5.25, "shift_against_O_pm_per_MV_per_cm": 0.55}, "O": {"coordination": 3.3, "bond_A": 2.111, "bader_charge_e": -1.35, "mean_born_charge_e": -2.58}}, "largest_shear_stress_that_the_held_shape_leaves_GPa": 0.2, "effective_polar_frequency_per_cm": 345, "ions'_part_of_the_permittivity_33": {"linear": 14.3, "between fields of ±1 MV/cm": 14.3}}}}, "changes": {"from": "Hf0.5Zr0.5O2, stress-free", "the polar phase's mean static permittivity": {"r²SCAN+rVV10": 1.5, "r²SCAN": 2.1, "PBEsol": 1.3, "LDA": 1.0, "HSE06": 2.3, "methods_agree_on_the_sign": "yes"}, "the polar phase's e33, in C/m²": {"r²SCAN+rVV10": -0.25, "r²SCAN": -0.38, "PBEsol": -0.21, "LDA": -0.14, "HSE06": -0.47, "methods_agree_on_the_sign": "yes"}, "the polar phase's d33 with its plane clamped, in pm/V": {"r²SCAN+rVV10": -0.66, "r²SCAN": -1.07, "PBEsol": -0.59, "LDA": -0.32, "HSE06": -1.36, "methods_agree_on_the_sign": "yes"}, "the tetragonal phase's mean static permittivity": {"r²SCAN+rVV10": -7.0, "r²SCAN": 2.8, "PBEsol": -9.9, "LDA": -8.5, "HSE06": 4.4, "methods_agree_on_the_sign": "no"}, "the monoclinic phase's mean static permittivity": {"r²SCAN+rVV10": 0.1, "r²SCAN": 0.3, "PBEsol": 0.0, "LDA": 0.0, "HSE06": 0.4, "methods_agree_on_the_sign": "too close to tell"}}, "r²SCAN+rVV10_structure_of_the_polar_phase": {"cell_A": [[10.555, 0.0, 0.0], [0.0, 10.035, 0.0], [0.0, 0.0, 10.101]], "fractional_positions": {"Ge": "0.9691 0.0049 0.9904; 0.7803 0.5027 0.7341", "Hf": "0.9833 0.9901 0.5009; 0.0207 0.7623 0.2484; 0.9911 0.4954 0.4973; 0.0136 0.2561 0.7442; 0.7353 0.7596 0.4976; 0.7382 0.2639 0.5087; 0.5125 0.7485 0.7462; 0.5200 0.7549 0.2499; 0.4780 0.4873 0.0054; 0.4831 0.4947 0.5017; 0.5124 0.2589 0.7529; 0.2720 0.9894 0.2523; 0.2356 0.7570 0.0045; 0.2330 0.7604 0.5045; 0.2308 0.2489 0.9994", "Zr": "0.0124 0.7651 0.7577; 0.9803 0.4917 0.9973; 0.0152 0.2524 0.2485; 0.7606 0.9915 0.7501; 0.7687 0.9953 0.2441; 0.7342 0.7464 0.9913; 0.7686 0.4905 0.2558; 0.7294 0.2634 0.9983; 0.4903 0.9897 0.0000; 0.4872 0.9910 0.5028; 0.5193 0.2585 0.2574; 0.2647 0.9920 0.7566; 0.2602 0.4935 0.7518; 0.2629 0.4887 0.2516; 0.2371 0.2550 0.4998", "O": "0.8591 0.8608 0.8742; 0.8835 0.8554 0.6221; 0.8653 0.8542 0.3690; 0.9131 0.8780 0.1172; 0.9245 0.5946 0.8170; 0.8173 0.5905 0.5741; 0.9350 0.5929 0.3252; 0.8206 0.5954 0.0808; 0.8391 0.3764 0.8644; 0.8908 0.3646 0.6245; 0.8684 0.3540 0.3762; 0.8852 0.3530 0.1195; 0.9307 0.0960 0.8323; 0.8229 0.0974 0.5808; 0.9341 0.0898 0.3269; 0.8203 0.0912 0.0637; 0.6093 0.8782 0.8702; 0.6356 0.8930 0.6225; 0.6165 0.8932 0.3725; 0.6488 0.8821 0.1213; 0.6833 0.6354 0.8132; 0.5679 0.6613 0.5675; 0.6840 0.6565 0.3245; 0.5674 0.6530 0.0710; 0.5898 0.3715 0.8943; 0.6504 0.4001 0.6483; 0.6182 0.3937 0.3890; 0.6347 0.3945 0.1344; 0.6757 0.1504 0.8274; 0.5713 0.1640 0.5740; 0.6890 0.1599 0.3289; 0.5741 0.1490 0.0865; 0.3596 0.8545 0.8773; 0.3849 0.8547 0.6283; 0.3672 0.8526 0.3776; 0.3992 0.8574 0.1263; 0.4283 0.5896 0.8265; 0.3198 0.5943 0.5756; 0.4346 0.5881 0.3219; 0.3145 0.5897 0.0766; 0.3497 0.3572 0.8769; 0.3894 0.3594 0.6274; 0.3664 0.3574 0.3785; 0.3846 0.3495 0.1275; 0.4311 0.0920 0.8260; 0.3198 0.0898 0.5758; 0.4351 0.0914 0.3275; 0.3192 0.0868 0.0719; 0.0995 0.9026 0.8988; 0.1329 0.8947 0.6351; 0.1162 0.8941 0.3840; 0.1597 0.8699 0.1457; 0.1762 0.6623 0.8270; 0.0693 0.6590 0.5784; 0.1816 0.6537 0.3322; 0.0672 0.6518 0.0749; 0.1015 0.3892 0.8714; 0.1380 0.3917 0.6223; 0.1148 0.3899 0.3734; 0.1346 0.3820 0.1218; 0.1804 0.1605 0.8181; 0.0683 0.1565 0.5719; 0.1848 0.1568 0.3200; 0.0649 0.1359 0.0687"}}, "notes_on_the_results": {"doubts": ["The polar phase's softest strain has a modulus of 68 GPa in r²SCAN+rVV10, 55 GPa in r²SCAN, 66 GPa in PBEsol, 79 GPa in LDA and 48 GPa in HSE06, so the constants d that involve it are uncertain.", "In HSE06 the tetragonal cell has distorted with the cell's own period, and only 77% of the Hf and Zr that could have eight bonds keep them. That can halve its permittivity. The other methods are in a less distorted form.", "In r²SCAN+rVV10 the tetragonal cell would deform if it were wholly free, so its permittivity is only that of a held cell. The other methods weren't tested for that.", "The methods disagree widely on the tetragonal phase's mean static permittivity: from 37.7 to 80.1."]}, "run_times": ["one phase's search with PET-MAD, and its r²SCAN+rVV10 relaxations in our DFT code, 3 runs (96 atoms): 207 to 269 s each on 4 vCPUs (AMD EPYC).", "one phase's search with PET-MAD, and its r²SCAN+rVV10 relaxations in our DFT code, 3 runs (96 atoms): 261 to 328 s each on 8 vCPUs (AMD EPYC).", "r²SCAN+rVV10 relaxations and responses to fields and strains, for 3 phases, in our DFT code (96 atoms): 4,528 s on 8 vCPUs (AMD EPYC).", "the phases relaxed again in r²SCAN, in our DFT code, with steps from PET-MAD (96 atoms): 254 s on 4 vCPUs (AMD EPYC).", "r²SCAN relaxations and responses to fields and strains, for 3 phases, in our DFT code (96 atoms): 2,365 s on 8 vCPUs (AMD EPYC).", "the phases relaxed again in PBEsol, in our DFT code, with steps from PET-MAD (96 atoms): 146 s on 4 vCPUs (AMD EPYC).", "PBEsol relaxations and responses to fields and strains, for 3 phases, in our DFT code (96 atoms): 1,792 s on 8 vCPUs (AMD EPYC).", "the phases relaxed again in LDA, in our DFT code, with steps from PET-MAD (96 atoms): 235 s on 4 vCPUs (AMD EPYC).", "LDA relaxations and responses to fields and strains, for 3 phases, in our DFT code (96 atoms): 1,607 s on 8 vCPUs (AMD EPYC).", "HSE06 relaxations and responses to fields and strains, for 3 phases, in our DFT code (96 atoms): 438 s on one H200."]}